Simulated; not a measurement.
{"formula": "ScZr2Co3", "space_group": "P4/mmm", "property": "electric field gradients and quadrupole couplings", "method": {"name": "r²SCAN", "program": "dft", "known_error": "In our tests on 74 crystals, none a known magnet or with a U, 83 quadrupole couplings lay typically 10% from the measured ones, but small ones can be far off, and in four salts with nearly degenerate d orbitals Fe's Mössbauer splittings were mostly 1.6 to 3 times too large."}, "notes": ["The gradients are for atoms at rest. Vzz is the tensor's principal value of largest size. A coupling is the size of eQVzz/h, for the isotope's tabulated quadrupole moment Q (Stone, IAEA, INDC(NDS)-0833, 2021). A site's number counts its element's sites in the structure's order.", "The gradients are those of the magnetic state, whose order, uneven filling of the orbitals or slight distortion can give a site a gradient or an asymmetry that the structure's symmetry forbids. Where it makes a site's atoms differ, the largest is given. An NQR line leaves out the hyperfine field of that order, which would split it.", "The remaining notes are on the crystal's structure and ground state.", "r²SCAN puts the magnetic metals Cr, Fe and Co too low in energy beside many of their compounds, so one that has been made can seem unstable, most of all where that element is among its competing phases.", "r²SCAN can give a metal moments that are too large, or that the real one lacks, and can choose the wrong order."], "caution": "Some of these results are doubtful; see the notes after them.", "structure": {"cell": {"a": 3.193, "c": 9.576}, "sites": [["Sc", "1a", 0, 0, 0], ["Zr", "2g", 0, 0, 0.3305], ["Co", "1d", 0.5, 0.5, 0.5], ["Co", "2h", 0.5, 0.5, 0.1721]], "relaxed_in": "r²SCAN", "starting_structure": "a calculated one from the Alexandria database"}, "values": {"sites": {"Sc": {"Vzz_1e21_V_per_m2": -0.43, "asymmetry": 0.0, "Vzz_axis": "along c", "isotope": "45Sc", "quadrupole_coupling_size_MHz": 2.3, "highest_NQR_line_MHz": 0.494}, "Zr": {"Vzz_1e21_V_per_m2": 0.44, "asymmetry": 0.0, "isotope": "91Zr", "quadrupole_coupling_size_MHz": 1.87, "highest_NQR_line_MHz": 0.562}, "Co1": {"Vzz_1e21_V_per_m2": null}, "Co2": {"Vzz_1e21_V_per_m2": null}}}, "ground_state": {"method": "r²SCAN", "program": "dft", "energy_above_hull_meV_per_atom": 6, "magnetic_order": "ferromagnetic"}, "notes_on_the_results": {"notes": ["In 10²¹ V/m², Vzz comes out as −0.25 (asymmetry 0.00) at Co1 and −0.12 (asymmetry 0.00) at Co2. That isn't given as a value, since it changes much with the k-points.", "At Zr, a coarser mesh of k-points may change the gradient by up to a quarter, or by 0.04 × 10²¹ V/m² where it is small.", "The remaining notes are on the crystal's structure and ground state.", "The crystal lies 6 meV per atom above another structure of this formula, one from Alexandria in space group P-3m1."]}, "run_times": {"this_property": ["r²SCAN single point with electric field gradients, 2 runs (6 atoms, spin-polarised): 26 s (3,888 k-points) and 27 s (1,960 k-points) on 16 vCPUs (AMD EPYC)."]}}